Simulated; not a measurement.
{"material": "amorphous SiO₂/largely crystalline HfO₂ with an oxide layer of 50% Bi and 50% Zr", "family": "dipole layers between amorphous silica and largely crystalline hafnia", "design": {"dopant": "Bi", "codopant": "Zr", "share": 50}, "added_cations_1e14_per_cm2": {"Bi": 3.63, "Zr": 3.63}, "method": "Learned potentials made this structure. NEP89 quenched the two films, and PET-MAD relaxed them, and then, with every mass set to 25 u, melted the middle of the stack at 5000 K, held it at 3200 K for 4.5 ps, cooled it to 1400 K in 9 ps and then to 100 K, and relaxed it. r²SCAN at 500 eV (PAW, Γ point, dipole correction) then relaxed it for up to 12 steps, towards 0.12 eV/Å. Atoms tagged 0 stayed where the potentials put them, and those tagged 2 moved as one body. The undoped stacks' and crystalline oxides' values were calculated beforehand in the DFT code, with the same PAW files. A threshold shift is the vacuum step of a blank, which is the same stack with a layer of HfO₂, less this stack's.", "check_against_measurements": "This method missed its check: for six elements, differences between mean shifts were 0.32 V off, where 0.25 was allowed and predicting no change gives 0.44. That supports a large change's direction, and not its size. The other quantities are unchecked. No measured shift was compared for Bi. No measured shift was compared for Zr.", "limits": "There is no silicon channel, gate metal or fixed charge, and the layer was put at the interface by hand. The potentials have no explicit long-range electrostatics. PET-MAD's energies favour large dipoles more than r²SCAN's do, so it probably exaggerates differences between layers. The slab's free faces can set its gap. The melt's height is fixed by an assumed volume for each oxide, which the added thickness mostly repeats.", "note": "This is one small glass. Its step scatters from glass to glass by 0.6 to 1.2 V, depending on the layer, so only the mean of many is a prediction. A state's shares are as the DFT code divides it among the atoms, and another division would give other shares.", "zero_of_the_shifts": "The blank only adds HfO₂ to HfO₂, which should shift nothing, yet its vacuum step lies 0.26 ± 0.05 V from that of the stack with no layer, for an unknown cause. So the zero of these shifts is unsure by about that much, and those from the blank were mostly more negative than the measured ones.", "threshold_shift_of_all_cells_V": {"mean": -0.333, "standard_error": 0.068, "cells": 127, "mean_from_the_stack_with_no_layer": -0.069}, "r2SCAN": {"vacuum_step_hafnia_less_silica_eV": -1.397, "slab_gap_eV": 3.331, "highest_filled_state_shares": {"O": 0.92, "Si": 0.0, "Hf": 0.07, "Bi": 0.0, "Zr": 0.0}, "lowest_empty_state_shares": {"O": 0.43, "Si": 0.0, "Hf": 0.12, "Bi": 0.45, "Zr": 0.0}, "threshold_shift_V": 0.601, "largest_force_left_eV_per_angstrom": 0.118, "dopants": {"Bi": {"effective_coordination_number": 4.19, "oxygen_bond_angstrom": 2.229, "share_of_its_oxygens_on_Si": 0.33, "share_of_its_oxygens_on_Hf": 0.56}, "Zr": {"effective_coordination_number": 5.72, "oxygen_bond_angstrom": 2.107, "share_of_its_oxygens_on_Si": 0.5, "share_of_its_oxygens_on_Hf": 0.33}}, "Si_O_Si_bridges": 41, "oxygens_on_one_Si": 14, "O_O_bonds": 0}, "structure_from_the_learned_potentials": {"cell_angstrom": [10.5, 10.5, 29.0], "elements": "O Si O O Si O O O Si O O O Si Si O O Si O O Si Si Si O O O O O O O Si Si O O Si O Si Si O Si O O O O O O O Si O O Si O Si O Si O Si O O O Si O O O Si O O Si Si O O O O O O Hf O O Hf O Hf O Hf O O Hf O O O O O O Hf O O Hf Hf O O Hf O Hf O O O O O O Hf Hf Hf O Hf O Hf Hf O Hf O O O O Hf O O O Hf Hf O O Hf O O O Hf O O Hf O O O Hf O O O O O O O O Bi O O Zr Zr O Bi Zr O O O Zr Bi O O O Bi", "tags": "1110100111100111100000000110110111001101000010001111101001101001000010112221222212112121221121211111221121111122211211221122122112221211122212211111111111111111111111", "positions_angstrom": [[10.124, 0.724, 13.587], [9.571, 8.251, 11.662], [5.948, 6.14, 8.953], [5.727, 4.44, 7.149], [3.036, 8.013, 11.059], [9.86, 3.636, 5.749], [4.069, 10.345, 7.487], [7.369, 7.815, 10.086], [0.23, 9.797, 13.903], [6.827, 3.827, 9.491], [5.956, 7.443, 12.383], [3.89, 1.062, 5.145], [5.192, 7.603, 5.933], [5.964, 0.998, 10.972], [0.64, 5.169, 9.851], [3.21, 5.739, 8.921], [1.649, 6.199, 9.123], [2.062, 2.992, 5.498], [9.553, 6.292, 5.907], [6.739, 4.906, 8.306], [4.602, 10.347, 5.942], [10.162, 10.208, 6.375], [0.714, 2.523, 7.685], [4.682, 3.587, 5.061], [3.867, 2.398, 7.404], [8.158, 8.582, 12.433], [3.026, 1.031, 9.518], [0.279, 1.008, 5.577], [8.884, 2.228, 9.001], [8.456, 8.602, 9.174], [3.622, 2.554, 5.784], [1.768, 7.534, 10.096], [4.923, 1.294, 12.158], [6.812, 8.443, 11.47], [6.201, 0.14, 6.11], [4.479, 6.776, 8.777], [9.898, 5.986, 15.54], [0.608, 1.538, 10.116], [4.22, 1.172, 8.429], [2.173, 1.411, 12.241], [7.399, 4.626, 5.173], [4.439, 8.884, 5.235], [8.222, 4.952, 7.62], [5.248, 6.187, 5.138], [5.53, 1.25, 9.386], [1.017, 6.368, 7.614], [5.783, 4.693, 5.556], [9.318, 7.638, 8.242], [9.632, 6.662, 11.37], [10.158, 5.147, 11.148], [2.537, 3.35, 10.818], [2.143, 1.788, 10.619], [0.224, 8.745, 12.633], [8.778, 4.847, 6.073], [3.087, 9.468, 11.657], [7.301, 9.563, 6.612], [8.658, 9.953, 5.834], [10.035, 9.072, 15.18], [10.191, 4.468, 15.961], [10.303, 7.266, 6.998], [6.29, 9.916, 11.147], [10.142, 0.188, 7.929], [4.367, 7.405, 7.303], [8.037, 2.985, 10.157], [7.586, 9.566, 8.215], [0.325, 8.695, 6.344], [10.347, 1.604, 8.696], [0.586, 2.57, 6.07], [8.954, 4.076, 10.928], [6.732, 8.081, 6.21], [9.5, 9.155, 10.294], [4.331, 7.774, 10.05], [8.754, 9.488, 21.925], [5.254, 6.766, 22.124], [1.755, 8.24, 23.51], [8.727, 1.461, 19.076], [3.496, 1.844, 23.934], [0.001, 0.403, 22.404], [5.248, 4.236, 21.927], [0.001, 5.652, 22.411], [6.625, 2.957, 20.038], [5.257, 8.239, 23.514], [1.803, 5.423, 17.955], [6.312, 4.529, 17.876], [7.002, 0.402, 22.411], [0.934, 6.452, 15.162], [7.0, 1.841, 23.939], [6.832, 5.847, 20.206], [0.004, 9.535, 23.877], [1.752, 6.765, 22.122], [7.932, 8.15, 19.079], [8.686, 3.276, 19.95], [1.751, 1.516, 22.118], [2.164, 8.446, 16.539], [8.748, 2.988, 23.515], [0.158, 8.505, 16.986], [3.398, 5.464, 20.323], [3.9, 3.726, 16.413], [5.186, 5.356, 16.44], [6.781, 0.022, 20.237], [1.749, 2.987, 23.511], [7.008, 9.535, 23.887], [1.244, 2.998, 14.597], [9.732, 1.676, 16.385], [3.504, 7.095, 23.934], [3.609, 0.41, 20.359], [3.967, 3.025, 19.317], [5.23, 1.472, 19.64], [1.581, 4.407, 19.754], [2.856, 7.14, 17.995], [0.001, 1.84, 23.935], [3.502, 5.652, 22.409], [8.753, 6.766, 22.123], [3.388, 1.766, 16.908], [1.993, 9.753, 19.732], [8.751, 1.518, 22.121], [7.786, 6.173, 18.292], [0.155, 5.497, 20.369], [3.506, 9.538, 23.885], [0.006, 7.093, 23.938], [1.625, 2.865, 17.309], [0.143, 1.512, 18.068], [5.26, 9.486, 21.929], [5.252, 1.514, 22.125], [4.71, 6.312, 18.293], [8.755, 8.239, 23.511], [7.002, 5.651, 22.412], [0.269, 2.842, 19.695], [3.428, 6.369, 16.037], [3.502, 0.402, 22.408], [6.992, 4.284, 23.888], [1.758, 9.487, 21.924], [4.982, 0.974, 17.796], [5.248, 2.99, 23.513], [1.944, 0.449, 18.087], [0.108, 0.02, 20.299], [5.198, 4.607, 19.635], [8.743, 4.238, 21.93], [7.006, 7.092, 23.939], [1.749, 4.236, 21.928], [8.715, 9.964, 19.655], [10.494, 4.284, 23.884], [3.497, 4.287, 23.885], [3.631, 8.51, 19.338], [8.842, 4.555, 18.552], [3.552, 1.175, 15.07], [3.232, 4.673, 13.825], [7.322, 1.914, 11.145], [6.788, 6.732, 16.617], [9.622, 2.564, 14.585], [9.779, 9.969, 17.916], [4.29, 8.899, 14.274], [2.726, 7.838, 14.604], [3.592, 0.166, 13.308], [5.749, 5.787, 14.437], [4.801, 5.56, 12.527], [1.898, 4.496, 15.997], [3.126, 6.976, 12.386], [1.161, 8.12, 18.835], [0.432, 4.616, 12.45], [2.031, 3.512, 12.799], [7.107, 7.521, 14.598], [1.842, 9.691, 14.185], [9.49, 6.84, 16.945], [8.747, 6.217, 14.441], [5.668, 8.25, 20.036]]}, "structure_after_r2SCAN": {"cell_angstrom": [10.5, 10.5, 29.0], "elements": "O Si O O Si O O O Si O O O Si Si O O Si O O Si Si Si O O O O O O O Si Si O O Si O Si Si O Si O O O O O O O Si O O Si O Si O Si O Si O O O Si O O O Si O O Si Si O O O O O O Hf O O Hf O Hf O Hf O O Hf O O O O O O Hf O O Hf Hf O O Hf O Hf O O O O O O Hf Hf Hf O Hf O Hf Hf O Hf O O O O Hf O O O Hf Hf O O Hf O O O Hf O O Hf O O O Hf O O O O O O O O Bi O O Zr Zr O Bi Zr O O O Zr Bi O O O Bi", "tags": "1110100111100111100000000110110111001101000010001111101001101001000010112221222212112121221121211111221121111122211211221122122112221211122212211111111111111111111111", "positions_angstrom": [[10.139, 0.794, 13.474], [9.604, 8.282, 11.632], [5.949, 6.143, 8.953], [5.727, 4.44, 7.149], [3.043, 8.054, 11.023], [9.86, 3.636, 5.749], [4.069, 10.345, 7.487], [7.389, 7.82, 10.072], [0.254, 9.876, 13.826], [6.829, 3.834, 9.492], [5.962, 7.527, 12.348], [3.89, 1.062, 5.145], [5.192, 7.603, 5.933], [5.99, 1.035, 10.932], [0.65, 5.186, 9.846], [3.214, 5.741, 8.931], [1.656, 6.213, 9.116], [2.062, 2.992, 5.498], [9.553, 6.292, 5.907], [6.739, 4.906, 8.306], [4.602, 10.347, 5.942], [10.162, 10.208, 6.375], [0.714, 2.523, 7.685], [4.682, 3.587, 5.061], [3.867, 2.398, 7.404], [8.188, 8.634, 12.392], [3.031, 1.018, 9.512], [0.279, 1.008, 5.577], [8.891, 2.249, 8.985], [8.47, 8.614, 9.162], [3.622, 2.554, 5.784], [1.773, 7.561, 10.071], [4.946, 1.344, 12.11], [6.841, 8.493, 11.43], [6.201, 0.14, 6.11], [4.479, 6.776, 8.777], [9.929, 6.074, 15.407], [0.604, 1.527, 10.113], [4.22, 1.172, 8.429], [2.194, 1.448, 12.215], [7.399, 4.626, 5.173], [4.439, 8.884, 5.235], [8.222, 4.952, 7.62], [5.248, 6.187, 5.138], [5.544, 1.276, 9.356], [1.017, 6.368, 7.614], [5.783, 4.693, 5.556], [9.318, 7.638, 8.242], [9.649, 6.692, 11.354], [10.168, 5.175, 11.138], [2.533, 3.358, 10.748], [2.142, 1.79, 10.594], [0.265, 8.778, 12.59], [8.778, 4.847, 6.073], [3.093, 9.508, 11.618], [7.301, 9.563, 6.612], [8.658, 9.953, 5.834], [10.046, 9.155, 15.099], [10.217, 4.555, 15.832], [10.303, 7.266, 6.998], [6.326, 9.959, 11.098], [10.142, 0.188, 7.929], [4.367, 7.405, 7.303], [8.056, 3.009, 10.143], [7.586, 9.566, 8.215], [0.325, 8.695, 6.344], [10.347, 1.604, 8.696], [0.586, 2.57, 6.07], [8.956, 4.114, 10.913], [6.732, 8.081, 6.21], [9.518, 9.184, 10.266], [4.34, 7.796, 10.03], [8.778, 9.664, 21.781], [5.278, 6.941, 21.98], [1.779, 8.415, 23.366], [8.745, 1.606, 18.933], [3.52, 2.02, 23.79], [0.025, 0.579, 22.26], [5.271, 4.412, 21.784], [0.025, 5.828, 22.267], [6.65, 3.11, 19.931], [5.28, 8.415, 23.37], [1.804, 5.57, 17.817], [6.349, 4.659, 17.76], [7.026, 0.577, 22.267], [0.963, 6.511, 14.999], [7.024, 2.017, 23.795], [6.848, 6.019, 20.075], [0.028, 9.71, 23.733], [1.776, 6.941, 21.978], [7.988, 8.296, 18.942], [8.697, 3.408, 19.836], [1.775, 1.691, 21.974], [2.138, 8.517, 16.421], [8.772, 3.164, 23.371], [0.16, 8.606, 16.91], [3.403, 5.629, 20.175], [3.926, 3.841, 16.304], [5.215, 5.461, 16.32], [6.803, 0.178, 20.089], [1.772, 3.163, 23.367], [7.031, 9.711, 23.743], [1.321, 3.054, 14.528], [9.782, 1.754, 16.271], [3.528, 7.271, 23.79], [3.632, 0.569, 20.222], [4.006, 3.173, 19.17], [5.256, 1.625, 19.514], [1.579, 4.564, 19.615], [2.882, 7.261, 17.88], [0.025, 2.016, 23.791], [3.526, 5.828, 22.265], [8.777, 6.942, 21.979], [3.42, 1.886, 16.823], [2.022, 9.896, 19.604], [8.775, 1.694, 21.978], [7.826, 6.302, 18.168], [0.182, 5.682, 20.222], [3.53, 9.713, 23.741], [0.029, 7.269, 23.794], [1.66, 3.012, 17.242], [0.182, 1.656, 17.963], [5.283, 9.662, 21.785], [5.276, 1.69, 21.981], [4.728, 6.422, 18.159], [8.779, 8.415, 23.368], [7.025, 5.826, 22.268], [0.276, 2.994, 19.597], [3.45, 6.471, 15.911], [3.525, 0.577, 22.264], [7.016, 4.459, 23.744], [1.782, 9.662, 21.78], [5.026, 1.088, 17.683], [5.272, 3.165, 23.369], [1.982, 0.579, 17.96], [0.143, 0.198, 20.152], [5.22, 4.764, 19.509], [8.767, 4.414, 21.786], [7.03, 7.267, 23.795], [1.773, 4.412, 21.784], [8.749, 10.125, 19.512], [10.518, 4.459, 23.741], [3.521, 4.462, 23.742], [3.673, 8.665, 19.192], [8.863, 4.683, 18.444], [3.609, 1.266, 15.001], [3.296, 4.736, 13.73], [7.351, 1.934, 11.129], [6.794, 6.87, 16.523], [9.69, 2.653, 14.481], [9.827, 10.108, 17.803], [4.3, 8.955, 14.203], [2.716, 7.906, 14.489], [3.624, 0.225, 13.266], [5.818, 5.858, 14.344], [4.856, 5.629, 12.453], [1.932, 4.613, 15.886], [3.146, 7.023, 12.347], [1.196, 8.252, 18.74], [0.444, 4.644, 12.44], [2.086, 3.567, 12.722], [7.132, 7.649, 14.522], [1.859, 9.793, 14.131], [9.523, 6.921, 16.816], [8.759, 6.317, 14.334], [5.706, 8.438, 19.879]]}, "run_times": ["melt and quench of 2 cells with the learned potential PET-MAD, 64 runs (166 atoms): 2,964 to 5,564 s each on 4 vCPUs (AMD EPYC).", "r²SCAN relaxation, 128 runs (166 atoms): 110 to 725 s each on 16 vCPUs (AMD EPYC, Intel Xeon).", "HSE06 single point, 4 runs (166 atoms): 494 to 808 s each on 16 vCPUs (AMD EPYC, Intel Xeon)."]}